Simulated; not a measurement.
{"formula": "Zn2OS", "space_group": "I-42d", "property": "surface energy and band edges", "of": {"face": "(1 1 0)", "termination": "Zn, with OS at 0.20 Å beneath it as cut"}, "method": {"name": "r²SCAN on a slab, with HSE06 for the band edges that are marked so", "program": "dft", "known_error": "In our tests on ten faces, ionisation energies were on average 0.4 eV off in HSE06 and 0.8 in r²SCAN, and up to 1.1 and 1.7 too low (MgO), and seven faces' affinities 0.3 and 0.4 eV off on average, and up to 0.9 and 1.2; the surface energy is untested."}, "notes": ["The cut breaks 5.8 Zn–O (2.00 Å) and 5.8 Zn–S (2.32 Å) bonds per nm², for the two new faces together.", "The slab is bare and stoichiometric. A learned potential (PET-OMat) chose its cut and starting positions, from which r²SCAN relaxed it, with its middle held. A reconstruction may have been missed.", "The remaining notes are on the crystal's structure and ground state.", "The gap of an oxide of Zn, Cd, In or tetravalent Sn in r²SCAN is often half the real one."], "values": {"surface_energy_J_per_m2": 0.71, "ionisation_energy_eV": 6.2, "electron_affinity_eV": 4.48, "ionisation_energy_hse06_eV": 6.72, "electron_affinity_hse06_eV": 4.16, "gap_at_face_eV": 1.72, "tensile_surface_stress_averaged_over_directions_N_per_m": 0.0, "outer_atoms_move_out_from_slab_middle_A": {"Zn": -0.41}}, "structure": {"cell": {"a": 4.958, "c": 9.901}, "sites": [["Zn", "8d", 0.1943, 0.25, 0.125], ["O", "4a", 0, 0, 0], ["S", "4b", 0, 0, 0.5]], "relaxed_in": "r²SCAN", "starting_structure": "a calculated one from the Open Quantum Materials Database", "slab": {"atoms": 40, "thickness_A": 17.5, "surface_cell": {"a": 6.07, "b": 6.07, "gamma": 109.4}}}, "ground_state": {"method": "r²SCAN", "program": "dft", "energy_above_hull_meV_per_atom": 65, "magnetic_order": "none"}, "run_times": {"this_property": ["The learned potential PET-OMat, first guess at the structure, which DFT may not use (8 atoms): 7 s on 4 vCPUs (Intel Xeon).", "The learned potential PET-OMat, screening and relaxations of candidate slabs, 4 runs (at most 128 atoms): from 38 s (1 face) to 4.4 min (13 faces) on 16 vCPUs, summing to 6.6 min.", "r²SCAN relaxation in a fixed cell, 6 runs (cell with vacuum): from 13 s (24 atoms, 16 k-points, 4 steps) to 59 s (80 atoms, 8 k-points, 6 steps) on 16 vCPUs (AMD EPYC), summing to 2.6 min.", "r²SCAN single point, 5 runs: from 5 s (8 atoms, 5×5×5 k-mesh) to 20 s (24 atoms, 16 k-points, cell with vacuum) on 4 vCPUs (AMD EPYC), summing to 63 s.", "r²SCAN single point, 5 runs (cell with vacuum): from 14 s (48 atoms, 6 k-points) to 39 s (80 atoms, 10 k-points) on 16 vCPUs (AMD EPYC), summing to 1.8 min.", "r²SCAN single point, 2 runs: 9 s (8 atoms, 112 k-points) and 11 s (16 atoms, 60 k-points) on 4 vCPUs.", "r²SCAN single point with band energies, 3 runs (cell with vacuum): from 36 s (40 atoms, 16 k-points, bands at 20 k-points) to 1.9 min (80 atoms, 10 k-points, bands at 18 k-points) on 16 vCPUs, summing to 3.1 min.", "r²SCAN single point with band energies (8 atoms, 75 k-points, bands at 1 k-point): 4 s on 4 vCPUs (AMD EPYC).", "HSE06 single point with band energies (8 atoms, 75 k-points, bands at 1 k-point): 17 s on 16 vCPUs (AMD EPYC).", "HSE06 single point, 3 runs (cell with vacuum): from 20 s (24 atoms, 4 k-points) to 90 s (48 atoms, 6 k-points) on 16 vCPUs (AMD EPYC), summing to 2.2 min.", "Together these used 4.6 vCPU-hours.", "These runs were for 3 cuts of its faces together."]}}